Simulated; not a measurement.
{"formula": "Sr2InIrO6", "space_group": "P2_1/c", "property": "effective masses", "method": {"name": "r²SCAN without spin–orbit coupling or phonons, as the bare bands' conductivity masses, averaged over each edge's carriers at 300 K", "program": "The DFT code and BoltzTraP2 26.3.1"}, "notes": ["A carrier's mass is the harmonic mean over directions.", "The distance to the next band is the least at one k-point, among the states within 0.1 eV of the edge.", "The masses are averaged over magnetic domains.", "Spin–orbit coupling on its heavy atoms can change the masses markedly.", "The moments are held in their order, which a real crystal may have lost at 300 K. Another order, even of nearly the same energy, can halve or double a heavy mass.", "The remaining notes are on the crystal's structure and ground state.", "The magnetic orders were compared without spin–orbit coupling, which is strong on Ir, and can change which is lowest.", "r²SCAN can choose the wrong magnetic order, or give one to a crystal that really has none."], "caution": "Some of these results are doubtful; see the notes after them.", "structure": {"cell": {"a": 5.687, "b": 5.718, "c": 9.832, "beta": 124.75}, "sites": [["Sr", "4e", 0.2568, 0.033, 0.751], ["In", "2a", 0, 0, 0], ["Ir", "2d", 0.5, 0, 0.5], ["O", "4e", 0.1863, 0.0202, 0.2589], ["O", "4e", 0.2673, 0.702, 0.0343], ["O", "4e", 0.3369, 0.2233, 0.0429]], "relaxed_in": "r²SCAN", "starting_structure": "a calculated one from the Alexandria database"}, "values": {"electron_mass_mₑ": 4.6, "electron_masses_by_direction_mₑ": {"at 12° from c": 3.9, "along b": 4.2, "at 12° from the normal to the bc plane": 6.3}, "electron_density_of_states_mass_mₑ": 3.5, "effective_density_of_conduction_states_at_300_K_per_cm3": 1.6e+20, "distance_to_the_next_conduction_band_of_its_spin_eV": 0.0, "hole_mass_mₑ": 7.3, "hole_masses_by_direction_mₑ": {"at 27° from the normal to the bc plane": 5.3, "along b": 6.8, "at 7° from [10−1]": 13}, "hole_density_of_states_mass_mₑ": 8.1, "effective_density_of_valence_states_at_300_K_per_cm3": 5.7e+20, "distance_to_the_next_valence_band_of_its_spin_eV": 0.0}, "ground_state": {"method": "r²SCAN", "program": "dft", "energy_above_hull_meV_per_atom": 4, "magnetic_order": "antiferromagnetic"}, "notes_on_the_results": {"notes": ["The gap of these bands, 0.25 eV, is well under HSE06's, 1.46, but HSE06 can overstate the gaps of such compounds, so either may be the nearer.", "The real crystal may be a metal, without these band edges.", "The magnetic cell is twice as large as the crystal's primitive cell. That folds the bands, so the next band can be the same one, brought from another wavevector.", "The remaining notes are on the crystal's structure and ground state.", "The ground state's band edges weren't searched for again with spin–orbit coupling, so its gap with that may be too wide.", "Without a U, the gap in r²SCAN of a compound with moments on an open d shell can be several times too narrow.", "By the formula's charges, its Ir has four 5d electrons, and in an octahedron spin–orbit coupling usually leaves such an ion with no moment (J = 0). So the real crystal may well have no moments on Ir, and no order of them. In our tests K₂OsBr₆ and Ba₂YIrO₆ kept their moments even with the coupling, though both are really non-magnetic (Warzanowski et al., doi:10.1103/PhysRevB.108.125120, 2023; and Hammerath et al., arXiv:1707.06027, 2017)."], "on_the_method": {"known_error": "We have no test on magnets or on bands as narrow as its electrons' and holes', whose masses depend strongly on the functional, and whose real carriers often hop as small polarons."}}, "run_times": {"this_property": ["r²SCAN single point with band energies, 6 runs (40 atoms, 180 k-points, spin-polarised): from 83 s (bands at 1 k-point) to 4.3 min (bands at 320 k-points) on 16 vCPUs (AMD EPYC), summing to 16 min.", "BoltzTraP2, band interpolation and Boltzmann transport (40 atoms, 16 bands, 567 irreducible k-points): 6 s on 4 vCPUs (AMD EPYC).", "Together these used 4.2 vCPU-hours."]}}